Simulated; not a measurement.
{"material": "BePd on AlN(000-1)", "family": "contacts to nitride semiconductors", "design": {"semiconductor": "AlN", "face": "(000-1)", "contact": "BePd"}, "name": "BePd on AlN(000-1)", "semiconductor": "AlN", "semiconductor_face": "(000-1)", "contact": "BePd", "contact_structure": "relaxed from COD 9008808", "contact_space_group": "Pm-3m", "spin": "none, so any magnetic order is left out", "terminating_element": null, "segregated_element": null, "method": "Periodic cells of alternating semiconductor and contact, each with two interfaces and its own orientation of the contact, which takes the strain. The learned potential PET-MAD chose each cell's endings and arrangement. Our DFT code then relaxed all but the semiconductor's middle in r²SCAN (PAW, 480 eV). A barrier joins r²SCAN's Fermi level to the bulk's HSE06 band edges through the electrostatic potential in that middle, with spin–orbit coupling in the valence edge. It is the named face's, and the interface energy is the mean of that face's and the opposite one's. The interface energy is against the bulk semiconductor and the strained contact, whose strain energy is the learned potential's, at the chemical potentials given, which are in the middle of any range that is left free, and against the pure element for any added atoms. That with no reservoir has each cell at the potentials that favour it least, of those that the two crystals allow. A relaxation has settled once its forces are under 0.12 eV/Å and the next step promises under 0.03 eV, or once they are under 0.35 eV/Å and two steps have gained under 0.03 eV.", "check_against_measurements": {"summary": "This method failed its comparison with measurements on such contacts. Against published electron barriers of 13 contacts on GaN and AlN, it was 1.16 eV off (root mean square), though studies of n-type and p-type layers differ by more than that among themselves. Within one study, the difference between two contacts was 1.00 eV off, which is worse than the 0.42 eV of predicting none. AlGaN₂, BN, most compounds and interface energies are unchecked. That comparison came before the search was made to favour stoichiometric faces, and a rerun of most of its cases was still worse than predicting none. The calculated gaps of GaN and AlN are 3.15 and 5.61 eV, against a measured 3.43 (Liu et al., MRS Proceedings) and 6.02 (Physical Review B 82, 075208, 2010). So these values are this method's, and aren't known to be a real contact's.", "properties": {}}, "notes": ["on this polar face the barrier is rough, as the potential's slope in the semiconductor's middle is followed in a straight line to the face", "every interface is clean and at 0 K; the search lets the outer 3 to 4 Å of each crystal mix, which for a reactive metal can take up most or all of the contact, as that may be only 11 Å thick", "the search is short and can miss the lowest arrangement, and the barriers have no image lowering or band bending", "the k-mesh is shifted to leave out the zone's centre, so states at a band's very edge aren't sampled; a negative barrier means that the Fermi level lies in the band, and its size is rough", "VASP supplied the band edges' small steps from the k-mesh to the true extrema, and the spin–orbit shift", "in choosing the cells, any more or less N than a stoichiometric face has was priced at whichever end of the semiconductor's range of chemical potentials favours it least", "the search could add or remove outer atoms, so the element that meets the contact needn't be the one that usually ends this face"], "electron_barrier_eV": 2.48, "hole_barrier_eV": 3.12, "hse06_band_gap_eV": 5.61, "interface_energy_J_per_m2": 1.12, "interface_energy_with_no_reservoir_J_per_m2": 1.19, "values_are": "means over the cells", "cells_without_a_result": 0, "barrier_standard_error_eV": 0.16, "barrier_standard_error_is": "from the 0.27 eV by which such a contact's cells usually scatter", "chemical_potentials_against_the_elements_eV": {"Al": -1.63, "N": -1.63, "Be": -0.58, "Pd": -0.58}, "cells": [{"contact_face": "(100)", "contact_strains_percent": [-0.6, -4.4], "area_angstrom2": 75.2, "formula": "Al81Be49N81Pd50", "electron_barrier_eV": 2.58, "hole_barrier_eV": 3.03, "interface_energy_J_per_m2": 1.13, "rough_electron_barrier_at_the_opposite_face_eV": 3.17, "k_mesh": [6, 2, 1], "largest_force_eV_per_angstrom": 0.011, "relaxation_settled": true, "thickest_mixed_layer_angstrom": 0.0, "contact_atoms": 99, "contact_atoms_over_3.6_angstrom_from_the_semiconductors": 70, "structure_from_the_learned_potential": {"lattice_angstrom": [[4.659, 2.69, 0.0], [-9.318, 10.759, 0.0], [-0.26, -1.254, 37.672]], "species": ["Pd", "Pd", "Pd", "Pd", "Pd", "Pd", "Pd", "Pd", "Pd", "Pd", "Be", "Be", "Be", "Be", "Be", "Be", "Be", "Be", "Be", "Be", "Pd", "Pd", "Pd", "Pd", "Pd", "Pd", "Pd", "Pd", "Pd", "Pd", "Al", "Al", "Al", "Al", "Al", "Al", "Al", "Al", "Al", "N", "N", "N", "N", "N", "N", "N", "N", "N", "Al", "Al", "Al", "Al", "Al", "Al", "Al", "Al", "Al", "N", "N", "N", "N", "N", "N", "N", "N", "N", "Al", "Al", "Al", "Al", "Al", "Al", "Al", "Al", "Al", "N", "N", "N", "N", "N", "N", "N", "N", "N", "Al", "Al", "Al", "Al", "Al", "Al", "Al", "Al", "Al", "N", "N", "N", "N", "N", "N", "N", "N", "N", "Al", "Al", "Al", "Al", "Al", "Al", "Al", "Al", "Al", "N", "N", "N", "N", "N", "N", "N", "N", "N", "Al", "Al", "Al", "Al", "Al", "Al", "Al", "Al", "Al", "N", "N", "N", "N", "N", "N", "N", "N", "N", "Al", "Al", "Al", "Al", "Al", "Al", "Al", "Al", "Al", "N", "N", "N", "N", "N", "N", "N", "N", "N", "Al", "Al", "Al", "Al", "Al", "Al", "Al", "Al", "Al", "N", "N", "N", "N", "N", "N", "N", "N", "N", "Al", "Al", "Al", "Al", "Al", "Al", "Al", "Al", "Al", "N", "N", "N", "N", "N", "N", "N", "N", "N", "Be", "Be", "Be", "Be", "Be", "Be", "Be", "Be", "Be", "Pd", "Pd", "Pd", "Pd", "Pd", "Pd", "Pd", "Pd", "Pd", "Pd", "Be", "Be", "Be", "Be", "Be", "Be", "Be", "Be", "Be", "Be", "Pd", "Pd", "Pd", "Pd", "Pd", "Pd", "Pd", "Pd", "Pd", "Pd", "Be", "Be", "Be", "Be", "Be", "Be", "Be", "Be", "Be", "Be", "Pd", "Pd", "Pd", "Pd", "Pd", "Pd", "Pd", "Pd", "Pd", "Pd", "Be", "Be", "Be", "Be", "Be", "Be", "Be", "Be", "Be", "Be"], "cartesian_positions_angstrom": [[-6.588, 8.592, -15.479], [-5.189, 6.168, -15.477], [-0.065, 2.679, -15.482], [-7.986, 11.016, -15.482], [2.27, 4.015, -15.482], [0.87, 6.436, -15.479], [-1.462, 5.098, -15.479], [-5.651, 12.355, -15.483], [-2.859, 7.516, -15.476], [-4.256, 9.935, -15.479], [-4.734, 8.048, -13.96], [-6.127, 10.46, -13.959], [-3.341, 5.635, -13.955], [1.8, 2.117, -13.95], [-1.942, 3.222, -13.946], [0.406, 4.539, -13.934], [-0.541, 0.803, -13.935], [-1.0, 6.963, -13.92], [-3.805, 11.822, -13.922], [-2.407, 9.39, -13.915], [-1.49, 5.068, -12.559], [-5.694, 12.346, -12.563], [-6.615, 8.563, -12.56], [-5.227, 6.16, -12.558], [2.238, 4.022, -12.56], [-0.074, 2.647, -12.558], [-8.004, 10.978, -12.556], [0.83, 6.44, -12.555], [-2.901, 7.49, -12.552], [-4.302, 9.916, -12.553], [-4.651, 8.072, -10.352], [-6.205, 10.759, -10.338], [-3.101, 5.383, -10.334], [1.555, 2.688, -10.302], [-1.553, 2.691, -10.298], [-0.002, 5.373, -10.27], [4.652, 2.69, -10.269], [-1.559, 8.062, -10.254], [-3.114, 10.756, -10.253], [-6.203, 8.969, -9.688], [-4.65, 6.279, -9.687], [-3.1, 3.588, -9.677], [-7.758, 11.658, -9.679], [0.003, 3.585, -9.668], [3.107, 3.588, -9.668], [-1.555, 6.272, -9.666], [-3.111, 8.962, -9.666], [-4.663, 11.654, -9.667], [-6.207, 8.968, -7.755], [-4.655, 6.28, -7.754], [-3.105, 3.59, -7.748], [-7.76, 11.655, -7.749], [0.001, 3.584, -7.742], [3.104, 3.588, -7.742], [-3.111, 8.963, -7.743], [-1.556, 6.272, -7.742], [-4.664, 11.655, -7.743], [-3.104, 10.76, -7.184], [-1.551, 8.07, -7.184], [0.002, 5.379, -7.179], [0.001, 0.001, -7.18], [-1.554, 2.691, -7.176], [-4.661, 8.068, -7.175], [1.554, 2.687, -7.175], [-6.212, 10.757, -7.175], [-3.108, 5.38, -7.175], [-6.212, 10.758, -5.265], [-4.659, 8.069, -5.265], [-3.104, 10.76, -5.269], [-3.107, 5.38, -5.264], [-1.551, 8.07, -5.268], [-1.553, 2.69, -5.264], [0.001, 5.38, -5.266], [0.002, 0.0, -5.266], [1.554, 2.689, -5.264], [1.553, 0.896, -4.686], [-6.212, 8.965, -4.686], [-4.658, 11.655, -4.689], [-4.66, 6.276, -4.686], [-3.105, 8.966, -4.689], [-3.106, 3.586, -4.686], [-1.553, 6.276, -4.688], [3.107, 3.586, -4.687], [0.0, 3.586, -4.687], [1.553, 0.897, -2.781], [-6.212, 8.966, -2.781], [-4.659, 11.656, -2.781], [-4.659, 6.276, -2.781], [-3.106, 8.966, -2.781], [-3.106, 3.586, -2.781], [-1.553, 6.276, -2.781], [3.106, 3.586, -2.781], [0.0, 3.586, -2.781], [-6.212, 10.759, -2.193], [-4.659, 8.069, -2.193], [-3.106, 10.759, -2.193], [-3.106, 5.38, -2.193], [-1.553, 8.069, -2.193], [-1.553, 2.69, -2.193], [0.0, 5.38, -2.193], [0.0, 0.0, -2.193], [1.553, 2.69, -2.193], [-6.212, 10.759, -0.294], [-4.659, 8.069, -0.294], [-3.106, 10.759, -0.294], [-3.106, 5.38, -0.294], [-1.553, 8.069, -0.294], [-1.553, 2.69, -0.294], [0.0, 5.38, -0.294], [0.0, 0.0, -0.294], [1.553, 2.69, -0.294], [1.553, 0.897, 0.294], [-6.212, 8.966, 0.294], [-4.659, 11.656, 0.294], [-4.659, 6.276, 0.294], [-3.106, 8.966, 0.294], [-3.106, 3.586, 0.294], [-1.553, 6.276, 0.294], [3.106, 3.586, 0.294], [0.0, 3.586, 0.294], [1.553, 0.897, 2.193], [-6.212, 8.966, 2.193], [-4.659, 11.656, 2.193], [-4.659, 6.276, 2.193], [-3.106, 8.966, 2.193], [-3.106, 3.586, 2.193], [-1.553, 6.276, 2.193], [3.106, 3.586, 2.193], [0.0, 3.586, 2.193], [-6.212, 10.759, 2.781], [-4.659, 8.069, 2.781], [-3.106, 10.759, 2.781], [-3.106, 5.38, 2.781], [-1.553, 8.069, 2.781], [-1.553, 2.69, 2.781], [0.0, 5.38, 2.781], [0.0, 0.0, 2.781], [1.553, 2.69, 2.781], [-6.209, 10.76, 4.673], [-4.657, 8.07, 4.674], [-3.105, 10.757, 4.675], [-3.105, 5.381, 4.674], [-1.551, 8.068, 4.674], [-1.554, 2.691, 4.675], [0.002, 5.38, 4.674], [-0.001, -0.001, 4.675], [1.555, 2.691, 4.673], [1.553, 0.896, 5.271], [-6.212, 8.966, 5.275], [-4.657, 11.654, 5.282], [-4.659, 6.277, 5.28], [-3.104, 8.962, 5.283], [-3.107, 3.589, 5.283], [-1.552, 6.275, 5.28], [3.105, 3.588, 5.282], [0.0, 3.586, 5.274], [1.552, 0.896, 7.155], [0.001, 3.584, 7.16], [-6.213, 8.968, 7.16], [-1.549, 6.271, 7.168], [-4.662, 6.282, 7.168], [3.104, 3.59, 7.173], [-4.657, 11.652, 7.173], [-3.109, 3.595, 7.173], [-3.1, 8.959, 7.172], [-9.314, 10.76, 7.774], [-6.219, 10.758, 7.777], [-1.556, 2.7, 7.779], [1.549, 2.684, 7.776], [-3.097, 10.751, 7.779], [0.004, 5.37, 7.782], [-4.664, 8.076, 7.782], [-1.543, 8.058, 7.786], [-3.11, 5.394, 7.786], [0.011, 0.006, 9.653], [-1.559, 2.721, 9.662], [-3.081, 10.738, 9.662], [-6.227, 10.762, 9.661], [1.548, 2.674, 9.661], [0.015, 5.352, 9.666], [-4.675, 8.095, 9.666], [-1.524, 8.036, 9.672], [-3.12, 5.42, 9.672], [3.099, 3.6, 10.204], [-4.65, 11.642, 10.205], [-3.126, 3.622, 10.246], [-3.084, 8.929, 10.247], [0.01, 3.562, 10.294], [-6.227, 8.985, 10.294], [-7.769, 11.652, 10.296], [-4.682, 6.315, 10.288], [-1.53, 6.236, 10.288], [3.067, 3.649, 11.768], [-4.619, 11.586, 11.768], [-3.249, 3.803, 11.825], [-2.985, 8.733, 11.824], [-1.408, 5.989, 11.892], [-4.84, 6.54, 11.893], [0.072, 3.431, 11.924], [-6.312, 9.103, 11.924], [-7.78, 11.646, 11.936], [-3.126, 6.25, 13.434], [-0.808, 7.616, 13.435], [-4.523, 8.655, 13.455], [0.575, 5.203, 13.455], [-2.177, 10.03, 13.461], [-1.721, 3.857, 13.461], [1.98, 2.772, 13.479], [-5.926, 11.086, 13.479], [-0.311, 1.44, 13.493], [-8.224, 9.767, 13.493], [-2.646, 8.118, 14.872], [-3.608, 4.406, 14.872], [-5.454, 12.988, 14.886], [2.458, 4.664, 14.881], [-4.048, 10.553, 14.881], [-4.996, 6.813, 14.887], [-1.256, 5.713, 14.887], [0.144, 3.303, 14.92], [-6.384, 9.231, 14.921], [-7.774, 11.649, 14.933], [2.005, 2.77, 16.397], [0.604, 5.191, 16.387], [-0.794, 7.606, 16.384], [-2.19, 10.024, 16.389], [-8.246, 9.758, 16.4], [-0.328, 1.423, 16.4], [-1.729, 3.845, 16.389], [-3.124, 6.263, 16.384], [-4.517, 8.681, 16.387], [-5.913, 11.105, 16.397], [-7.78, 11.643, 17.833], [0.136, 3.311, 17.831], [-1.262, 5.729, 17.831], [-2.655, 8.142, 17.835], [-4.05, 10.561, 17.838], [-5.451, 12.988, 17.842], [2.466, 4.654, 17.838], [-3.59, 4.382, 17.834], [-4.984, 6.796, 17.83], [-6.379, 9.215, 17.83], [2.002, 2.767, 19.288], [0.604, 5.189, 19.288], [-0.793, 7.607, 19.291], [-2.188, 10.026, 19.289], [-8.244, 9.758, 19.289], [-0.326, 1.424, 19.289], [-1.726, 3.844, 19.289], [-3.123, 6.262, 19.29], [-4.519, 8.68, 19.288], [-5.916, 11.102, 19.288], [-7.78, 11.642, 20.757], [0.14, 3.306, 20.756], [-1.258, 5.725, 20.757], [-2.655, 8.144, 20.756], [-4.052, 10.564, 20.754], [-5.45, 12.987, 20.753], [2.469, 4.65, 20.757], [-3.588, 4.379, 20.762], [-4.985, 6.798, 20.763], [-6.382, 9.218, 20.76]]}, "structure_relaxed_in_r2scan": {"lattice_angstrom": [[4.659, 2.69, 0.0], [-9.318, 10.759, 0.0], [-0.269, -1.254, 37.572]], "species": ["Pd", "Pd", "Pd", "Pd", "Pd", "Pd", "Pd", "Pd", "Pd", "Pd", "Be", "Be", "Be", "Be", "Be", "Be", "Be", "Be", "Be", "Be", "Pd", "Pd", "Pd", "Pd", "Pd", "Pd", "Pd", "Pd", "Pd", "Pd", "Al", "Al", "Al", "Al", "Al", "Al", "Al", "Al", "Al", "N", "N", "N", "N", "N", "N", "N", "N", "N", "Al", "Al", "Al", "Al", "Al", "Al", "Al", "Al", "Al", "N", "N", "N", "N", "N", "N", "N", "N", "N", "Al", "Al", "Al", "Al", "Al", "Al", "Al", "Al", "Al", "N", "N", "N", "N", "N", "N", "N", "N", "N", "Al", "Al", "Al", "Al", "Al", "Al", "Al", "Al", "Al", "N", "N", "N", "N", "N", "N", "N", "N", "N", "Al", "Al", "Al", "Al", "Al", "Al", "Al", "Al", "Al", "N", "N", "N", "N", "N", "N", "N", "N", "N", "Al", "Al", "Al", "Al", "Al", "Al", "Al", "Al", "Al", "N", "N", "N", "N", "N", "N", "N", "N", "N", "Al", "Al", "Al", "Al", "Al", "Al", "Al", "Al", "Al", "N", "N", "N", "N", "N", "N", "N", "N", "N", "Al", "Al", "Al", "Al", "Al", "Al", "Al", "Al", "Al", "N", "N", "N", "N", "N", "N", "N", "N", "N", "Al", "Al", "Al", "Al", "Al", "Al", "Al", "Al", "Al", "N", "N", "N", "N", "N", "N", "N", "N", "N", "Be", "Be", "Be", "Be", "Be", "Be", "Be", "Be", "Be", "Pd", "Pd", "Pd", "Pd", "Pd", "Pd", "Pd", "Pd", "Pd", "Pd", "Be", "Be", "Be", "Be", "Be", "Be", "Be", "Be", "Be", "Be", "Pd", "Pd", "Pd", "Pd", "Pd", "Pd", "Pd", "Pd", "Pd", "Pd", "Be", "Be", "Be", "Be", "Be", "Be", "Be", "Be", "Be", "Be", "Pd", "Pd", "Pd", "Pd", "Pd", "Pd", "Pd", "Pd", "Pd", "Pd", "Be", "Be", "Be", "Be", "Be", "Be", "Be", "Be", "Be", "Be"], "cartesian_positions_angstrom": [[-6.582, 8.591, -15.475], [-5.183, 6.168, -15.474], [-0.059, 2.679, -15.48], [-7.979, 11.015, -15.478], [2.274, 4.019, -15.479], [0.874, 6.438, -15.478], [-1.457, 5.101, -15.476], [-5.646, 12.359, -15.475], [-2.854, 7.52, -15.47], [-4.25, 9.94, -15.47], [-4.734, 8.049, -13.946], [-6.125, 10.465, -13.944], [-3.335, 5.634, -13.944], [1.802, 2.127, -13.936], [-1.932, 3.218, -13.936], [0.408, 4.55, -13.921], [-0.531, 0.799, -13.92], [-0.99, 6.973, -13.903], [-3.79, 11.824, -13.902], [-2.389, 9.398, -13.894], [-1.481, 5.072, -12.577], [-5.683, 12.351, -12.576], [-6.605, 8.576, -12.567], [-5.211, 6.163, -12.568], [2.241, 4.019, -12.58], [-0.076, 2.652, -12.58], [-7.997, 10.993, -12.574], [0.846, 6.438, -12.575], [-2.889, 7.494, -12.57], [-4.29, 9.92, -12.569], [-4.647, 8.077, -10.346], [-6.202, 10.764, -10.338], [-3.098, 5.386, -10.335], [1.554, 2.692, -10.314], [-1.552, 2.69, -10.31], [-0.008, 5.379, -10.288], [4.653, 2.684, -10.284], [-1.566, 8.065, -10.27], [-3.118, 10.752, -10.268], [-6.204, 8.971, -9.679], [-4.652, 6.281, -9.68], [-3.1, 3.59, -9.673], [-7.759, 11.66, -9.674], [0.002, 3.59, -9.664], [3.11, 3.587, -9.662], [-1.554, 6.278, -9.653], [-3.108, 8.966, -9.648], [-4.659, 11.654, -9.652], [-6.209, 8.967, -7.77], [-4.657, 6.279, -7.77], [-3.106, 3.589, -7.767], [-7.762, 11.654, -7.767], [0.0, 3.584, -7.762], [3.103, 3.588, -7.761], [-3.11, 8.964, -7.754], [-1.556, 6.273, -7.757], [-4.663, 11.655, -7.756], [-3.104, 10.761, -7.172], [-1.551, 8.07, -7.172], [0.001, 5.379, -7.172], [-0.0, 0.002, -7.172], [-1.555, 2.691, -7.171], [-4.662, 8.068, -7.168], [1.553, 2.688, -7.17], [-6.214, 10.756, -7.169], [-3.109, 5.38, -7.169], [-6.213, 10.758, -5.271], [-4.661, 8.068, -5.271], [-3.105, 10.76, -5.272], [-3.108, 5.379, -5.271], [-1.552, 8.07, -5.272], [-1.554, 2.69, -5.272], [0.001, 5.379, -5.272], [-0.0, 0.001, -5.272], [1.553, 2.689, -5.272], [1.553, 0.896, -4.678], [-6.212, 8.966, -4.677], [-4.659, 11.656, -4.68], [-4.659, 6.276, -4.677], [-3.106, 8.966, -4.68], [-3.106, 3.586, -4.678], [-1.553, 6.276, -4.68], [3.105, 3.587, -4.68], [-0.0, 3.586, -4.68], [1.553, 0.897, -2.781], [-6.212, 8.966, -2.781], [-4.659, 11.656, -2.781], [-4.659, 6.276, -2.781], [-3.106, 8.966, -2.781], [-3.106, 3.586, -2.781], [-1.553, 6.276, -2.781], [3.106, 3.586, -2.781], [0.0, 3.586, -2.781], [-6.212, 10.759, -2.193], [-4.659, 8.069, -2.193], [-3.106, 10.759, -2.193], [-3.106, 5.38, -2.193], [-1.553, 8.069, -2.193], [-1.553, 2.69, -2.193], [0.0, 5.38, -2.193], [0.0, 0.0, -2.193], [1.553, 2.69, -2.193], [-6.212, 10.759, -0.294], [-4.659, 8.069, -0.294], [-3.106, 10.759, -0.294], [-3.106, 5.38, -0.294], [-1.553, 8.069, -0.294], [-1.553, 2.69, -0.294], [0.0, 5.38, -0.294], [0.0, 0.0, -0.294], [1.553, 2.69, -0.294], [1.553, 0.897, 0.294], [-6.212, 8.966, 0.294], [-4.659, 11.656, 0.294], [-4.659, 6.276, 0.294], [-3.106, 8.966, 0.294], [-3.106, 3.586, 0.294], [-1.553, 6.276, 0.294], [3.106, 3.586, 0.294], [0.0, 3.586, 0.294], [1.553, 0.897, 2.193], [-6.212, 8.966, 2.193], [-4.659, 11.656, 2.193], [-4.659, 6.276, 2.193], [-3.106, 8.966, 2.193], [-3.106, 3.586, 2.193], [-1.553, 6.276, 2.193], [3.106, 3.586, 2.193], [0.0, 3.586, 2.193], [-6.212, 10.759, 2.781], [-4.659, 8.069, 2.781], [-3.106, 10.759, 2.781], [-3.106, 5.38, 2.781], [-1.553, 8.069, 2.781], [-1.553, 2.69, 2.781], [0.0, 5.38, 2.781], [0.0, 0.0, 2.781], [1.553, 2.69, 2.781], [-6.21, 10.76, 4.679], [-4.658, 8.07, 4.679], [-3.106, 10.758, 4.681], [-3.106, 5.381, 4.68], [-1.552, 8.068, 4.68], [-1.554, 2.69, 4.681], [0.002, 5.38, 4.679], [-0.001, -0.001, 4.681], [1.554, 2.69, 4.679], [1.553, 0.896, 5.267], [-6.212, 8.966, 5.269], [-4.657, 11.654, 5.277], [-4.659, 6.278, 5.272], [-3.104, 8.964, 5.275], [-3.107, 3.589, 5.275], [-1.551, 6.274, 5.272], [3.106, 3.588, 5.277], [0.001, 3.586, 5.269], [1.552, 0.896, 7.161], [0.001, 3.584, 7.165], [-6.213, 8.968, 7.165], [-1.547, 6.27, 7.171], [-4.66, 6.283, 7.17], [3.104, 3.59, 7.18], [-4.656, 11.651, 7.18], [-3.109, 3.595, 7.176], [-3.099, 8.958, 7.176], [-9.314, 10.76, 7.761], [-6.218, 10.759, 7.76], [-1.555, 2.702, 7.766], [1.55, 2.684, 7.761], [-3.096, 10.75, 7.766], [0.006, 5.37, 7.766], [-4.663, 8.078, 7.765], [-1.542, 8.058, 7.767], [-3.109, 5.394, 7.767], [0.011, 0.006, 9.658], [-1.56, 2.725, 9.666], [-3.078, 10.735, 9.666], [-6.23, 10.76, 9.66], [1.545, 2.673, 9.66], [0.015, 5.354, 9.667], [-4.674, 8.095, 9.666], [-1.522, 8.038, 9.667], [-3.117, 5.421, 9.667], [3.097, 3.602, 10.19], [-4.65, 11.64, 10.19], [-3.127, 3.628, 10.232], [-3.081, 8.927, 10.231], [0.013, 3.565, 10.275], [-6.224, 8.987, 10.274], [-7.766, 11.654, 10.276], [-4.678, 6.316, 10.26], [-1.528, 6.239, 10.26], [3.047, 3.654, 11.759], [-4.628, 11.57, 11.759], [-3.263, 3.812, 11.817], [-2.99, 8.719, 11.816], [-1.43, 6.022, 11.871], [-4.815, 6.509, 11.87], [0.073, 3.442, 11.906], [-6.298, 9.098, 11.905], [-7.769, 11.651, 11.916], [-3.125, 6.255, 13.432], [-0.801, 7.611, 13.431], [-4.524, 8.659, 13.454], [0.577, 5.199, 13.453], [-2.175, 10.024, 13.454], [-1.724, 3.856, 13.455], [1.978, 2.769, 13.472], [-5.929, 11.088, 13.472], [-0.318, 1.436, 13.477], [-8.228, 9.761, 13.476], [-2.642, 8.12, 14.835], [-3.607, 4.405, 14.837], [-5.451, 12.988, 14.84], [2.456, 4.668, 14.838], [-4.042, 10.549, 14.836], [-4.998, 6.811, 14.852], [-1.256, 5.713, 14.852], [0.136, 3.303, 14.873], [-6.389, 9.223, 14.873], [-7.785, 11.643, 14.878], [2.004, 2.766, 16.349], [0.605, 5.187, 16.344], [-0.795, 7.607, 16.34], [-2.194, 10.028, 16.346], [-8.252, 9.761, 16.352], [-0.333, 1.424, 16.353], [-1.732, 3.846, 16.349], [-3.127, 6.265, 16.344], [-4.52, 8.683, 16.347], [-5.916, 11.104, 16.349], [-7.784, 11.644, 17.777], [0.134, 3.31, 17.776], [-1.261, 5.73, 17.778], [-2.655, 8.146, 17.782], [-4.051, 10.564, 17.788], [-5.452, 12.986, 17.791], [2.464, 4.65, 17.787], [-3.594, 4.381, 17.78], [-4.99, 6.798, 17.776], [-6.386, 9.218, 17.776], [1.999, 2.766, 19.216], [0.601, 5.19, 19.216], [-0.795, 7.609, 19.217], [-2.191, 10.028, 19.218], [-8.247, 9.76, 19.218], [-0.329, 1.424, 19.217], [-1.728, 3.845, 19.218], [-3.126, 6.263, 19.219], [-4.522, 8.68, 19.219], [-5.92, 11.101, 19.217], [-7.78, 11.64, 20.698], [0.138, 3.305, 20.695], [-1.261, 5.727, 20.695], [-2.659, 8.147, 20.696], [-4.057, 10.568, 20.693], [-5.456, 12.99, 20.691], [2.464, 4.652, 20.695], [-3.592, 4.381, 20.701], [-4.988, 6.799, 20.704], [-6.382, 9.217, 20.703]]}}, {"contact_face": "(100)", "contact_strains_percent": [-3.4, -4.4], "area_angstrom2": 58.5, "formula": "Al63Be39N63Pd40", "electron_barrier_eV": 2.44, "hole_barrier_eV": 3.17, "interface_energy_J_per_m2": 1.1, "rough_electron_barrier_at_the_opposite_face_eV": 2.99, "k_mesh": [6, 4, 1], "largest_force_eV_per_angstrom": 0.087, "relaxation_settled": true, "thickest_mixed_layer_angstrom": 0.0, "contact_atoms": 79, "contact_atoms_over_3.6_angstrom_from_the_semiconductors": 56, "structure_from_the_learned_potential": {"lattice_angstrom": [[4.659, 2.69, 0.0], [-7.765, 8.069, 0.0], [1.482, -4.263, 37.885]], "species": ["Pd", "Pd", "Pd", "Pd", "Pd", "Pd", "Pd", "Pd", "Be", "Be", "Be", "Be", "Be", "Be", "Be", "Be", "Pd", "Pd", "Pd", "Pd", "Pd", "Pd", "Pd", "Pd", "Al", "Al", "Al", "Al", "Al", "Al", "Al", "N", "N", "N", "N", "N", "N", "N", "Al", "Al", "Al", "Al", "Al", "Al", "Al", "N", "N", "N", "N", "N", "N", "N", "Al", "Al", "Al", "Al", "Al", "Al", "Al", "N", "N", "N", "N", "N", "N", "N", "Al", "Al", "Al", "Al", "Al", "Al", "Al", "N", "N", "N", "N", "N", "N", "N", "Al", "Al", "Al", "Al", "Al", "Al", "Al", "N", "N", "N", "N", "N", "N", "N", "Al", "Al", "Al", "Al", "Al", "Al", "Al", "N", "N", "N", "N", "N", "N", "N", "Al", "Al", "Al", "Al", "Al", "Al", "Al", "N", "N", "N", "N", "N", "N", "N", "Al", "Al", "Al", "Al", "Al", "Al", "Al", "N", "N", "N", "N", "N", "N", "N", "Al", "Al", "Al", "Al", "Al", "Al", "Al", "N", "N", "N", "N", "N", "N", "N", "Be", "Be", "Be", "Be", "Be", "Be", "Be", "Pd", "Pd", "Pd", "Pd", "Pd", "Pd", "Pd", "Pd", "Be", "Be", "Be", "Be", "Be", "Be", "Be", "Be", "Pd", "Pd", "Pd", "Pd", "Pd", "Pd", "Pd", "Pd", "Be", "Be", "Be", "Be", "Be", "Be", "Be", "Be", "Pd", "Pd", "Pd", "Pd", "Pd", "Pd", "Pd", "Pd", "Be", "Be", "Be", "Be", "Be", "Be", "Be", "Be"], "cartesian_positions_angstrom": [[-0.445, 3.32, -15.536], [0.917, 0.964, -15.531], [-1.803, 5.676, -15.536], [-5.486, 6.68, -15.531], [-3.16, 8.031, -15.531], [3.246, 2.314, -15.53], [-4.128, 4.327, -15.535], [1.887, 4.666, -15.533], [1.387, 2.814, -13.996], [0.033, 5.159, -13.997], [-5.016, 8.538, -13.982], [-1.316, 7.508, -13.982], [-2.672, 9.862, -13.961], [-3.654, 6.188, -13.963], [-0.938, 1.46, -13.948], [-2.3, 3.825, -13.95], [-0.48, 3.297, -12.572], [-4.165, 4.316, -12.567], [3.212, 2.287, -12.563], [0.882, 0.958, -12.563], [-5.514, 6.68, -12.562], [-3.175, 8.006, -12.561], [-1.821, 5.648, -12.562], [1.838, 4.639, -12.558], [1.558, 2.694, -10.344], [0.007, 5.378, -10.343], [-4.66, 8.073, -10.304], [-1.55, 8.065, -10.301], [-3.113, 5.381, -10.268], [-3.107, 10.75, -10.267], [-1.56, 2.685, -10.255], [0.008, 3.589, -9.687], [-1.545, 6.276, -9.679], [1.559, 0.901, -9.679], [-4.659, 6.279, -9.668], [-3.102, 8.962, -9.668], [-3.11, 3.585, -9.668], [3.104, 3.581, -9.668], [0.005, 3.589, -7.755], [-1.548, 6.275, -7.749], [1.555, 0.901, -7.75], [-3.11, 3.585, -7.744], [-4.661, 6.279, -7.743], [-3.105, 8.962, -7.742], [3.102, 3.582, -7.744], [-1.551, 2.69, -7.185], [-3.105, 5.38, -7.181], [-7.763, 8.069, -7.181], [-4.66, 8.071, -7.175], [-1.552, 8.067, -7.176], [1.551, 2.69, -7.174], [-0.0, 5.378, -7.174], [-4.659, 8.07, -5.264], [-3.104, 5.38, -5.267], [-1.552, 8.068, -5.264], [-1.551, 2.69, -5.269], [0.0, 5.378, -5.264], [0.002, 0.0, -5.267], [1.553, 2.69, -5.264], [1.553, 0.896, -4.686], [-4.658, 6.275, -4.687], [-3.106, 8.966, -4.687], [-3.106, 3.586, -4.689], [-1.553, 6.275, -4.686], [3.106, 3.586, -4.689], [-0.001, 3.585, -4.686], [1.553, 0.897, -2.781], [-4.659, 6.276, -2.781], [-3.106, 8.966, -2.781], [-3.106, 3.586, -2.781], [-1.553, 6.276, -2.781], [3.106, 3.586, -2.781], [0.0, 3.586, -2.781], [-4.659, 8.069, -2.193], [-3.106, 5.38, -2.193], [-1.553, 8.069, -2.193], [-1.553, 2.69, -2.193], [0.0, 5.38, -2.193], [0.0, 0.0, -2.193], [1.553, 2.69, -2.193], [-4.659, 8.069, -0.294], [-3.106, 5.38, -0.294], [-1.553, 8.069, -0.294], [-1.553, 2.69, -0.294], [0.0, 5.38, -0.294], [0.0, 0.0, -0.294], [1.553, 2.69, -0.294], [1.553, 0.897, 0.294], [-4.659, 6.276, 0.294], [-3.106, 8.966, 0.294], [-3.106, 3.586, 0.294], [-1.553, 6.276, 0.294], [3.106, 3.586, 0.294], [0.0, 3.586, 0.294], [1.553, 0.897, 2.193], [-4.659, 6.276, 2.193], [-3.106, 8.966, 2.193], [-3.106, 3.586, 2.193], [-1.553, 6.276, 2.193], [3.106, 3.586, 2.193], [0.0, 3.586, 2.193], [-4.659, 8.069, 2.781], [-3.106, 5.38, 2.781], [-1.553, 8.069, 2.781], [-1.553, 2.69, 2.781], [0.0, 5.38, 2.781], [0.0, 0.0, 2.781], [1.553, 2.69, 2.781], [-4.656, 8.07, 4.674], [-3.105, 5.38, 4.674], [-1.552, 8.068, 4.674], [-1.553, 2.69, 4.674], [0.002, 5.38, 4.674], [-0.001, -0.001, 4.675], [1.555, 2.691, 4.674], [1.553, 0.896, 5.272], [-4.659, 6.276, 5.277], [-3.104, 8.964, 5.283], [-3.106, 3.588, 5.281], [-1.552, 6.274, 5.28], [3.106, 3.588, 5.284], [-0.0, 3.586, 5.276], [1.551, 0.896, 7.156], [-0.0, 3.584, 7.162], [-4.661, 6.278, 7.163], [-1.549, 6.271, 7.168], [-3.108, 3.593, 7.17], [3.105, 3.591, 7.175], [-3.102, 8.962, 7.174], [1.55, 2.684, 7.773], [-4.665, 8.07, 7.774], [0.003, -0.0, 7.778], [0.006, 5.372, 7.782], [-1.557, 2.701, 7.786], [-3.11, 5.39, 7.784], [-1.544, 8.059, 7.785], [-4.673, 8.078, 9.655], [1.55, 2.675, 9.654], [-7.755, 8.072, 9.66], [0.021, 5.354, 9.666], [-3.117, 5.412, 9.668], [-1.565, 2.723, 9.672], [-1.528, 8.04, 9.671], [3.098, 3.599, 10.211], [-3.095, 8.947, 10.216], [-3.129, 3.625, 10.272], [-1.529, 6.235, 10.278], [1.549, 0.896, 10.29], [0.012, 3.561, 10.29], [-4.676, 6.302, 10.289], [3.057, 3.656, 11.775], [-3.048, 8.853, 11.781], [-3.302, 3.871, 11.858], [-1.396, 5.958, 11.867], [-4.798, 6.48, 11.907], [0.097, 3.39, 11.911], [1.533, 0.903, 11.926], [-0.709, 7.469, 13.44], [-3.048, 6.102, 13.44], [-1.677, 3.77, 13.446], [0.625, 5.116, 13.446], [-4.41, 8.457, 13.481], [1.986, 2.757, 13.484], [-6.708, 7.138, 13.492], [-0.305, 1.427, 13.496], [-2.545, 7.948, 14.899], [-3.54, 4.289, 14.896], [2.48, 4.624, 14.902], [-1.191, 5.598, 14.9], [3.85, 2.252, 14.916], [-4.885, 6.626, 14.938], [0.162, 3.264, 14.946], [1.527, 0.914, 14.972], [-4.394, 8.471, 16.44], [2.009, 2.762, 16.442], [0.647, 5.114, 16.433], [-0.711, 7.46, 16.432], [-6.728, 7.124, 16.442], [-0.326, 1.414, 16.444], [-1.686, 3.768, 16.434], [-3.038, 6.117, 16.432], [-4.88, 6.615, 17.907], [1.523, 0.907, 17.905], [0.158, 3.269, 17.907], [-1.196, 5.615, 17.912], [-2.551, 7.961, 17.915], [3.852, 2.251, 17.915], [2.488, 4.613, 17.915], [-3.527, 4.271, 17.912], [-4.398, 8.47, 19.388], [2.007, 2.756, 19.388], [0.648, 5.111, 19.394], [-0.709, 7.463, 19.395], [-6.726, 7.126, 19.388], [-0.321, 1.412, 19.387], [-1.681, 3.766, 19.395], [-3.04, 6.118, 19.396], [-4.884, 6.622, 20.892], [1.522, 0.905, 20.888], [0.164, 3.259, 20.889], [-1.194, 5.614, 20.89], [-2.554, 7.968, 20.885], [3.852, 2.251, 20.881], [2.494, 4.605, 20.886], [-3.525, 4.269, 20.892]]}, "structure_relaxed_in_r2scan": {"lattice_angstrom": [[4.659, 2.69, 0.0], [-7.765, 8.069, 0.0], [1.468, -4.266, 37.793]], "species": ["Pd", "Pd", "Pd", "Pd", "Pd", "Pd", "Pd", "Pd", "Be", "Be", "Be", "Be", "Be", "Be", "Be", "Be", "Pd", "Pd", "Pd", "Pd", "Pd", "Pd", "Pd", "Pd", "Al", "Al", "Al", "Al", "Al", "Al", "Al", "N", "N", "N", "N", "N", "N", "N", "Al", "Al", "Al", "Al", "Al", "Al", "Al", "N", "N", "N", "N", "N", "N", "N", "Al", "Al", "Al", "Al", "Al", "Al", "Al", "N", "N", "N", "N", "N", "N", "N", "Al", "Al", "Al", "Al", "Al", "Al", "Al", "N", "N", "N", "N", "N", "N", "N", "Al", "Al", "Al", "Al", "Al", "Al", "Al", "N", "N", "N", "N", "N", "N", "N", "Al", "Al", "Al", "Al", "Al", "Al", "Al", "N", "N", "N", "N", "N", "N", "N", "Al", "Al", "Al", "Al", "Al", "Al", "Al", "N", "N", "N", "N", "N", "N", "N", "Al", "Al", "Al", "Al", "Al", "Al", "Al", "N", "N", "N", "N", "N", "N", "N", "Al", "Al", "Al", "Al", "Al", "Al", "Al", "N", "N", "N", "N", "N", "N", "N", "Be", "Be", "Be", "Be", "Be", "Be", "Be", "Pd", "Pd", "Pd", "Pd", "Pd", "Pd", "Pd", "Pd", "Be", "Be", "Be", "Be", "Be", "Be", "Be", "Be", "Pd", "Pd", "Pd", "Pd", "Pd", "Pd", "Pd", "Pd", "Be", "Be", "Be", "Be", "Be", "Be", "Be", "Be", "Pd", "Pd", "Pd", "Pd", "Pd", "Pd", "Pd", "Pd", "Be", "Be", "Be", "Be", "Be", "Be", "Be", "Be"], "cartesian_positions_angstrom": [[-0.427, 3.324, -15.519], [0.932, 0.97, -15.519], [-1.785, 5.678, -15.525], [-5.472, 6.686, -15.523], [-3.144, 8.035, -15.526], [3.262, 2.321, -15.52], [-4.112, 4.335, -15.52], [1.905, 4.674, -15.515], [1.399, 2.817, -13.976], [0.046, 5.164, -13.977], [-5.0, 8.539, -13.972], [-1.304, 7.52, -13.969], [-2.656, 9.88, -13.947], [-3.629, 6.19, -13.951], [-0.908, 1.476, -13.923], [-2.266, 3.834, -13.926], [-0.449, 3.316, -12.557], [-4.142, 4.325, -12.582], [3.234, 2.295, -12.579], [0.909, 0.965, -12.566], [-5.496, 6.684, -12.583], [-3.162, 8.016, -12.583], [-1.802, 5.667, -12.568], [1.87, 4.651, -12.572], [1.563, 2.698, -10.341], [0.012, 5.384, -10.339], [-4.659, 8.072, -10.317], [-1.553, 8.07, -10.313], [-3.117, 5.374, -10.282], [-3.118, 10.755, -10.28], [-1.568, 2.682, -10.264], [0.007, 3.591, -9.682], [-1.547, 6.278, -9.679], [1.556, 0.902, -9.678], [-4.659, 6.279, -9.664], [-3.104, 8.966, -9.664], [-3.108, 3.587, -9.649], [3.104, 3.586, -9.649], [0.002, 3.588, -7.769], [-1.551, 6.274, -7.767], [1.552, 0.9, -7.768], [-3.111, 3.586, -7.753], [-4.663, 6.279, -7.761], [-3.107, 8.962, -7.76], [3.102, 3.583, -7.752], [-1.552, 2.691, -7.173], [-3.107, 5.383, -7.174], [-7.763, 8.068, -7.173], [-4.662, 8.072, -7.172], [-1.553, 8.066, -7.172], [1.549, 2.689, -7.169], [-0.003, 5.377, -7.17], [-4.66, 8.07, -5.271], [-3.106, 5.381, -5.272], [-1.553, 8.068, -5.271], [-1.552, 2.691, -5.271], [-0.002, 5.378, -5.27], [0.001, -0.001, -5.271], [1.551, 2.689, -5.269], [1.552, 0.896, -4.68], [-4.66, 6.276, -4.681], [-3.106, 8.965, -4.681], [-3.107, 3.587, -4.682], [-1.553, 6.276, -4.68], [3.106, 3.586, -4.682], [-0.0, 3.586, -4.679], [1.553, 0.897, -2.781], [-4.659, 6.276, -2.781], [-3.106, 8.966, -2.781], [-3.106, 3.586, -2.781], [-1.553, 6.276, -2.781], [3.106, 3.586, -2.781], [0.0, 3.586, -2.781], [-4.659, 8.069, -2.193], [-3.106, 5.38, -2.193], [-1.553, 8.069, -2.193], [-1.553, 2.69, -2.193], [0.0, 5.38, -2.193], [0.0, 0.0, -2.193], [1.553, 2.69, -2.193], [-4.659, 8.069, -0.294], [-3.106, 5.38, -0.294], [-1.553, 8.069, -0.294], [-1.553, 2.69, -0.294], [0.0, 5.38, -0.294], [0.0, 0.0, -0.294], [1.553, 2.69, -0.294], [1.553, 0.897, 0.294], [-4.659, 6.276, 0.294], [-3.106, 8.966, 0.294], [-3.106, 3.586, 0.294], [-1.553, 6.276, 0.294], [3.106, 3.586, 0.294], [0.0, 3.586, 0.294], [1.553, 0.897, 2.193], [-4.659, 6.276, 2.193], [-3.106, 8.966, 2.193], [-3.106, 3.586, 2.193], [-1.553, 6.276, 2.193], [3.106, 3.586, 2.193], [0.0, 3.586, 2.193], [-4.659, 8.069, 2.781], [-3.106, 5.38, 2.781], [-1.553, 8.069, 2.781], [-1.553, 2.69, 2.781], [0.0, 5.38, 2.781], [0.0, 0.0, 2.781], [1.553, 2.69, 2.781], [-4.656, 8.07, 4.679], [-3.104, 5.38, 4.678], [-1.552, 8.069, 4.679], [-1.552, 2.69, 4.679], [0.002, 5.379, 4.678], [-0.0, -0.001, 4.68], [1.556, 2.691, 4.679], [1.554, 0.896, 5.269], [-4.658, 6.277, 5.271], [-3.102, 8.965, 5.279], [-3.105, 3.588, 5.276], [-1.55, 6.274, 5.275], [3.108, 3.589, 5.28], [0.002, 3.585, 5.272], [1.554, 0.896, 7.162], [0.004, 3.584, 7.166], [-4.658, 6.279, 7.166], [-1.545, 6.272, 7.172], [-3.104, 3.593, 7.174], [3.108, 3.59, 7.182], [-3.1, 8.963, 7.18], [1.553, 2.684, 7.762], [-4.662, 8.071, 7.762], [0.007, 0.0, 7.771], [0.01, 5.372, 7.768], [-1.553, 2.701, 7.772], [-3.106, 5.39, 7.768], [-1.54, 8.061, 7.771], [-4.67, 8.077, 9.657], [1.552, 2.674, 9.657], [-7.751, 8.071, 9.67], [0.025, 5.354, 9.666], [-3.112, 5.412, 9.666], [-1.558, 2.725, 9.672], [-1.522, 8.042, 9.67], [3.1, 3.602, 10.201], [-3.09, 8.944, 10.206], [-3.122, 3.626, 10.252], [-1.524, 6.238, 10.255], [1.556, 0.898, 10.277], [0.018, 3.563, 10.274], [-4.668, 6.303, 10.27], [3.038, 3.67, 11.77], [-3.047, 8.824, 11.777], [-3.279, 3.848, 11.843], [-1.416, 5.991, 11.85], [-4.772, 6.463, 11.89], [0.093, 3.41, 11.897], [1.55, 0.908, 11.912], [-0.698, 7.465, 13.443], [-3.04, 6.106, 13.446], [-1.673, 3.772, 13.451], [0.632, 5.115, 13.451], [-4.407, 8.458, 13.48], [1.988, 2.757, 13.484], [-6.705, 7.13, 13.48], [-0.307, 1.423, 13.485], [-2.538, 7.946, 14.865], [-3.531, 4.288, 14.871], [2.487, 4.629, 14.867], [-1.187, 5.6, 14.874], [3.858, 2.251, 14.871], [-4.881, 6.625, 14.901], [0.16, 3.26, 14.907], [1.522, 0.908, 14.92], [-4.392, 8.474, 16.399], [2.012, 2.759, 16.4], [0.651, 5.112, 16.395], [-0.706, 7.463, 16.394], [-6.725, 7.126, 16.4], [-0.324, 1.412, 16.403], [-1.682, 3.768, 16.399], [-3.036, 6.12, 16.396], [-4.88, 6.62, 17.86], [1.525, 0.908, 17.858], [0.163, 3.265, 17.858], [-1.192, 5.617, 17.862], [-2.548, 7.966, 17.866], [3.856, 2.251, 17.87], [2.494, 4.61, 17.869], [-3.524, 4.272, 17.864], [-4.396, 8.47, 19.331], [2.01, 2.756, 19.33], [0.651, 5.112, 19.331], [-0.707, 7.466, 19.332], [-6.724, 7.129, 19.33], [-0.318, 1.414, 19.33], [-1.678, 3.767, 19.334], [-3.036, 6.118, 19.334], [-4.881, 6.625, 20.845], [1.529, 0.905, 20.842], [0.171, 3.258, 20.839], [-1.191, 5.616, 20.84], [-2.552, 7.97, 20.838], [3.854, 2.253, 20.835], [2.493, 4.608, 20.836], [-3.525, 4.273, 20.842]]}}, {"contact_face": "(100)", "contact_strains_percent": [0.3, -6.4], "area_angstrom2": 66.8, "formula": "Al72Be44N72Pd45", "electron_barrier_eV": 2.43, "hole_barrier_eV": 3.18, "interface_energy_J_per_m2": 1.12, "rough_electron_barrier_at_the_opposite_face_eV": 3.03, "k_mesh": [4, 4, 1], "largest_force_eV_per_angstrom": 0.091, "relaxation_settled": true, "thickest_mixed_layer_angstrom": 0.0, "contact_atoms": 89, "contact_atoms_over_3.6_angstrom_from_the_semiconductors": 63, "structure_from_the_learned_potential": {"lattice_angstrom": [[-3.106, 5.38, 0.0], [-7.765, -8.069, 0.0], [-2.145, -0.075, 37.809]], "species": ["Pd", "Pd", "Pd", "Pd", "Pd", "Pd", "Pd", "Pd", "Pd", "Be", "Be", "Be", "Be", "Be", "Be", "Be", "Be", "Be", "Pd", "Pd", "Pd", "Pd", "Pd", "Pd", "Pd", "Pd", "Pd", "Al", "Al", "Al", "Al", "Al", "Al", "Al", "Al", "N", "N", "N", "N", "N", "N", "N", "N", "Al", "Al", "Al", "Al", "Al", "Al", "Al", "Al", "N", "N", "N", "N", "N", "N", "N", "N", "Al", "Al", "Al", "Al", "Al", "Al", "Al", "Al", "N", "N", "N", "N", "N", "N", "N", "N", "Al", "Al", "Al", "Al", "Al", "Al", "Al", "Al", "N", "N", "N", "N", "N", "N", "N", "N", "Al", "Al", "Al", "Al", "Al", "Al", "Al", "Al", "N", "N", "N", "N", "N", "N", "N", "N", "Al", "Al", "Al", "Al", "Al", "Al", "Al", "Al", "N", "N", "N", "N", "N", "N", "N", "N", "Al", "Al", "Al", "Al", "Al", "Al", "Al", "Al", "N", "N", "N", "N", "N", "N", "N", "N", "Al", "Al", "Al", "Al", "Al", "Al", "Al", "Al", "N", "N", "N", "N", "N", "N", "N", "N", "Al", "Al", "Al", "Al", "Al", "Al", "Al", "Al", "N", "N", "N", "N", "N", "N", "N", "N", "Be", "Be", "Be", "Be", "Be", "Be", "Be", "Be", "Pd", "Pd", "Pd", "Pd", "Pd", "Pd", "Pd", "Pd", "Pd", "Be", "Be", "Be", "Be", "Be", "Be", "Be", "Be", "Be", "Pd", "Pd", "Pd", "Pd", "Pd", "Pd", "Pd", "Pd", "Pd", "Be", "Be", "Be", "Be", "Be", "Be", "Be", "Be", "Be", "Pd", "Pd", "Pd", "Pd", "Pd", "Pd", "Pd", "Pd", "Pd", "Be", "Be", "Be", "Be", "Be", "Be", "Be", "Be", "Be"], "cartesian_positions_angstrom": [[-7.673, -5.328, -15.516], [-1.288, 0.351, -15.517], [-6.295, -2.94, -15.512], [-2.669, -2.042, -15.512], [-4.917, -0.551, -15.509], [-7.158, 0.942, -15.508], [-9.925, -3.842, -15.512], [-3.539, 1.838, -15.511], [-8.542, -1.451, -15.508], [-3.098, -0.11, -13.98], [-1.726, 2.273, -13.977], [-4.471, -2.497, -13.974], [-8.114, -3.408, -13.963], [-5.848, -4.88, -13.96], [-6.729, -1.011, -13.944], [-7.23, -7.265, -13.945], [-3.956, 3.79, -13.936], [-5.342, 1.388, -13.932], [-6.283, -2.981, -12.57], [-7.664, -5.367, -12.567], [-1.27, 0.325, -12.564], [-4.895, -0.592, -12.56], [-2.639, -2.047, -12.56], [-9.888, -3.856, -12.554], [-3.508, 1.806, -12.553], [-8.501, -1.445, -12.546], [-7.119, 0.952, -12.546], [-3.112, 0.004, -10.348], [-4.659, -2.687, -10.34], [-1.559, 2.689, -10.321], [-6.208, -5.379, -10.301], [-7.764, -2.697, -10.282], [-10.864, -2.689, -10.27], [-6.207, -0.009, -10.259], [-4.651, 2.685, -10.253], [-3.112, -1.788, -9.687], [-1.56, 0.9, -9.683], [-4.663, -4.48, -9.678], [-7.767, -4.486, -9.674], [-6.208, -1.8, -9.67], [-9.318, -1.792, -9.666], [-4.655, 0.892, -9.666], [-3.103, 3.586, -9.664], [-3.111, -1.79, -7.755], [-1.558, 0.897, -7.753], [-4.661, -4.479, -7.748], [-7.767, -4.486, -7.747], [-6.21, -1.798, -7.745], [-4.655, 0.893, -7.743], [-9.317, -1.791, -7.741], [-3.102, 3.586, -7.741], [-4.662, 2.69, -7.184], [-6.213, -0.002, -7.182], [-0.002, 0.002, -7.18], [-7.765, -2.692, -7.178], [-6.212, -5.378, -7.176], [-3.105, -0.002, -7.174], [-4.657, -2.69, -7.175], [-9.318, -5.382, -7.174], [-7.764, -2.691, -5.265], [-6.212, -0.0, -5.267], [-4.66, 2.69, -5.268], [-6.211, -5.379, -5.265], [-4.657, -2.69, -5.265], [-3.104, -0.001, -5.264], [-9.317, -5.381, -5.264], [-0.001, 0.001, -5.267], [-9.318, -1.794, -4.688], [-4.659, -4.484, -4.687], [-3.106, -1.794, -4.686], [-7.765, -4.484, -4.686], [-6.212, -1.794, -4.688], [-4.659, 0.896, -4.689], [-3.107, 3.586, -4.689], [-1.553, 0.896, -4.685], [-9.318, -1.793, -2.781], [-4.659, -4.483, -2.781], [-3.106, -1.793, -2.781], [-7.765, -4.483, -2.781], [-6.212, -1.793, -2.781], [-4.659, 0.897, -2.781], [-3.106, 3.586, -2.781], [-1.553, 0.897, -2.781], [-7.765, -2.69, -2.193], [-6.212, 0.0, -2.193], [-4.659, 2.69, -2.193], [-6.212, -5.38, -2.193], [-4.659, -2.69, -2.193], [-3.106, 0.0, -2.193], [-9.318, -5.38, -2.193], [0.0, 0.0, -2.193], [-7.765, -2.69, -0.294], [-6.212, 0.0, -0.294], [-4.659, 2.69, -0.294], [-6.212, -5.38, -0.294], [-4.659, -2.69, -0.294], [-3.106, 0.0, -0.294], [-9.318, -5.38, -0.294], [0.0, 0.0, -0.294], [-9.318, -1.793, 0.294], [-4.659, -4.483, 0.294], [-3.106, -1.793, 0.294], [-7.765, -4.483, 0.294], [-6.212, -1.793, 0.294], [-4.659, 0.897, 0.294], [-3.106, 3.586, 0.294], [-1.553, 0.897, 0.294], [-9.318, -1.793, 2.193], [-4.659, -4.483, 2.193], [-3.106, -1.793, 2.193], [-7.765, -4.483, 2.193], [-6.212, -1.793, 2.193], [-4.659, 0.897, 2.193], [-3.106, 3.586, 2.193], [-1.553, 0.897, 2.193], [-7.765, -2.69, 2.781], [-6.212, 0.0, 2.781], [-4.659, 2.69, 2.781], [-6.212, -5.38, 2.781], [-4.659, -2.69, 2.781], [-3.106, 0.0, 2.781], [-9.318, -5.38, 2.781], [0.0, 0.0, 2.781], [-7.764, -2.69, 4.674], [-6.21, -0.001, 4.676], [-4.656, 2.689, 4.676], [-6.21, -5.378, 4.673], [-4.658, -2.69, 4.672], [-3.106, -0.0, 4.673], [-9.318, -5.379, 4.674], [0.003, 0.001, 4.674], [-9.316, -1.79, 5.282], [-4.658, -4.482, 5.28], [-3.106, -1.795, 5.274], [-7.764, -4.484, 5.277], [-6.212, -1.796, 5.281], [-4.659, 0.895, 5.283], [-3.105, 3.589, 5.283], [-1.552, 0.895, 5.274], [-1.551, 0.894, 7.158], [-3.105, -1.794, 7.159], [-7.766, -4.487, 7.163], [-4.656, -4.479, 7.168], [-6.214, -1.801, 7.169], [-4.66, 0.892, 7.173], [-9.316, -1.784, 7.171], [-3.105, 3.593, 7.174], [-1.553, 2.682, 7.772], [-4.661, 2.69, 7.775], [-7.772, -2.699, 7.778], [-6.218, -0.011, 7.779], [-3.099, -0.005, 7.776], [-4.653, -2.686, 7.786], [-7.76, -8.056, 7.787], [-6.207, -5.367, 7.788], [-1.56, 2.666, 9.651], [-4.665, 2.693, 9.655], [-7.788, -2.719, 9.66], [-6.229, -0.029, 9.661], [-3.094, -0.011, 9.659], [-4.643, -2.675, 9.674], [-7.751, -8.031, 9.675], [-6.197, -5.34, 9.676], [-3.1, 3.603, 10.208], [-4.666, 0.878, 10.207], [-6.234, -1.836, 10.259], [-9.291, -1.751, 10.272], [-7.79, -4.513, 10.281], [-4.629, -4.457, 10.29], [-1.559, 0.886, 10.292], [-3.091, -1.788, 10.294], [-4.696, 0.812, 11.772], [-3.049, 3.654, 11.772], [-6.369, -2.056, 11.842], [-9.097, -1.528, 11.855], [-7.92, -4.706, 11.892], [-4.464, -4.285, 11.902], [-1.619, 0.819, 11.923], [-3.019, -1.738, 11.927], [-6.197, -4.52, 13.429], [-8.416, -3.008, 13.446], [-7.067, -0.619, 13.448], [-7.583, -6.885, 13.464], [-4.812, -2.144, 13.465], [-2.033, 2.664, 13.47], [-5.693, 1.78, 13.484], [-3.426, 0.25, 13.488], [-1.203, -1.196, 13.499], [-10.233, -3.445, 14.894], [-8.862, -1.049, 14.892], [-5.26, -0.19, 14.898], [-3.862, 2.218, 14.904], [-6.635, -2.592, 14.896], [-8.0, -4.976, 14.913], [-4.393, -4.044, 14.915], [-1.621, 0.721, 14.948], [-3.01, -1.663, 14.952], [-3.442, 0.27, 16.425], [-1.184, -1.219, 16.43], [-2.051, 2.662, 16.419], [-4.826, -2.12, 16.424], [-5.681, 1.769, 16.423], [-6.196, -4.51, 16.418], [-7.062, -0.624, 16.417], [-7.566, -6.899, 16.427], [-8.436, -3.016, 16.418], [-3.866, 2.216, 17.886], [-1.622, 0.724, 17.88], [-10.244, -3.463, 17.89], [-5.254, -0.177, 17.887], [-3.006, -1.672, 17.88], [-6.633, -2.566, 17.888], [-4.386, -4.066, 17.884], [-8.007, -4.954, 17.885], [-8.865, -1.075, 17.889], [-3.436, 0.272, 19.352], [-1.192, -1.222, 19.353], [-2.054, 2.663, 19.355], [-4.816, -2.12, 19.355], [-5.679, 1.766, 19.354], [-6.196, -4.51, 19.357], [-7.059, -0.625, 19.361], [-7.576, -6.901, 19.357], [-8.438, -3.016, 19.362], [-3.868, 2.215, 20.843], [-1.622, 0.719, 20.839], [-10.255, -3.464, 20.844], [-5.246, -0.176, 20.846], [-3.005, -1.672, 20.838], [-6.624, -2.569, 20.848], [-4.386, -4.062, 20.841], [-8.005, -4.96, 20.845], [-8.874, -1.073, 20.844]]}, "structure_relaxed_in_r2scan": {"lattice_angstrom": [[-3.106, 5.38, 0.0], [-7.765, -8.069, 0.0], [-2.147, -0.03, 37.709]], "species": ["Pd", "Pd", "Pd", "Pd", "Pd", "Pd", "Pd", "Pd", "Pd", "Be", "Be", "Be", "Be", "Be", "Be", "Be", "Be", "Be", "Pd", "Pd", "Pd", "Pd", "Pd", "Pd", "Pd", "Pd", "Pd", "Al", "Al", "Al", "Al", "Al", "Al", "Al", "Al", "N", "N", "N", "N", "N", "N", "N", "N", "Al", "Al", "Al", "Al", "Al", "Al", "Al", "Al", "N", "N", "N", "N", "N", "N", "N", "N", "Al", "Al", "Al", "Al", "Al", "Al", "Al", "Al", "N", "N", "N", "N", "N", "N", "N", "N", "Al", "Al", "Al", "Al", "Al", "Al", "Al", "Al", "N", "N", "N", "N", "N", "N", "N", "N", "Al", "Al", "Al", "Al", "Al", "Al", "Al", "Al", "N", "N", "N", "N", "N", "N", "N", "N", "Al", "Al", "Al", "Al", "Al", "Al", "Al", "Al", "N", "N", "N", "N", "N", "N", "N", "N", "Al", "Al", "Al", "Al", "Al", "Al", "Al", "Al", "N", "N", "N", "N", "N", "N", "N", "N", "Al", "Al", "Al", "Al", "Al", "Al", "Al", "Al", "N", "N", "N", "N", "N", "N", "N", "N", "Al", "Al", "Al", "Al", "Al", "Al", "Al", "Al", "N", "N", "N", "N", "N", "N", "N", "N", "Be", "Be", "Be", "Be", "Be", "Be", "Be", "Be", "Pd", "Pd", "Pd", "Pd", "Pd", "Pd", "Pd", "Pd", "Pd", "Be", "Be", "Be", "Be", "Be", "Be", "Be", "Be", "Be", "Pd", "Pd", "Pd", "Pd", "Pd", "Pd", "Pd", "Pd", "Pd", "Be", "Be", "Be", "Be", "Be", "Be", "Be", "Be", "Be", "Pd", "Pd", "Pd", "Pd", "Pd", "Pd", "Pd", "Pd", "Pd", "Be", "Be", "Be", "Be", "Be", "Be", "Be", "Be", "Be"], "cartesian_positions_angstrom": [[-7.665, -5.368, -15.516], [-1.28, 0.31, -15.515], [-6.286, -2.978, -15.507], [-2.661, -2.084, -15.508], [-4.909, -0.589, -15.501], [-7.15, 0.902, -15.509], [-9.917, -3.88, -15.517], [-3.531, 1.8, -15.507], [-8.534, -1.49, -15.516], [-3.082, -0.147, -13.975], [-1.714, 2.248, -13.974], [-4.457, -2.537, -13.969], [-8.11, -3.423, -13.956], [-5.842, -4.924, -13.963], [-6.732, -1.028, -13.926], [-7.232, -7.312, -13.948], [-3.96, 3.748, -13.923], [-5.347, 1.361, -13.91], [-6.274, -3.003, -12.592], [-7.652, -5.384, -12.596], [-1.26, 0.305, -12.582], [-4.887, -0.617, -12.578], [-2.641, -2.077, -12.565], [-9.886, -3.892, -12.579], [-3.5, 1.776, -12.574], [-8.512, -1.486, -12.574], [-7.132, 0.914, -12.562], [-3.117, 0.009, -10.346], [-4.666, -2.68, -10.341], [-1.56, 2.693, -10.328], [-6.211, -5.376, -10.315], [-7.761, -2.691, -10.298], [-10.862, -2.694, -10.284], [-6.2, -0.005, -10.272], [-4.645, 2.683, -10.266], [-3.113, -1.786, -9.682], [-1.56, 0.902, -9.681], [-4.664, -4.476, -9.677], [-7.77, -4.48, -9.672], [-6.214, -1.792, -9.659], [-9.32, -1.789, -9.665], [-4.658, 0.897, -9.65], [-3.106, 3.588, -9.653], [-3.109, -1.789, -7.77], [-1.557, 0.898, -7.77], [-4.66, -4.477, -7.767], [-7.767, -4.484, -7.766], [-6.211, -1.796, -7.759], [-4.656, 0.896, -7.753], [-9.316, -1.789, -7.761], [-3.102, 3.588, -7.754], [-4.661, 2.694, -7.174], [-6.214, 0.001, -7.173], [-0.0, 0.005, -7.175], [-7.766, -2.691, -7.172], [-6.211, -5.375, -7.174], [-3.103, -0.0, -7.17], [-4.656, -2.688, -7.172], [-9.316, -5.381, -7.17], [-7.765, -2.69, -5.271], [-6.213, 0.001, -5.272], [-4.66, 2.692, -5.272], [-6.211, -5.378, -5.272], [-4.658, -2.689, -5.271], [-3.105, -0.0, -5.27], [-9.317, -5.38, -5.27], [-0.001, 0.002, -5.272], [-9.318, -1.792, -4.681], [-4.66, -4.482, -4.68], [-3.106, -1.793, -4.679], [-7.765, -4.483, -4.68], [-6.212, -1.793, -4.681], [-4.66, 0.897, -4.682], [-3.107, 3.587, -4.682], [-1.554, 0.896, -4.679], [-9.318, -1.793, -2.781], [-4.659, -4.483, -2.781], [-3.106, -1.793, -2.781], [-7.765, -4.483, -2.781], [-6.212, -1.793, -2.781], [-4.659, 0.897, -2.781], [-3.106, 3.586, -2.781], [-1.553, 0.897, -2.781], [-7.765, -2.69, -2.193], [-6.212, 0.0, -2.193], [-4.659, 2.69, -2.193], [-6.212, -5.38, -2.193], [-4.659, -2.69, -2.193], [-3.106, 0.0, -2.193], [-9.318, -5.38, -2.193], [0.0, 0.0, -2.193], [-7.765, -2.69, -0.294], [-6.212, 0.0, -0.294], [-4.659, 2.69, -0.294], [-6.212, -5.38, -0.294], [-4.659, -2.69, -0.294], [-3.106, 0.0, -0.294], [-9.318, -5.38, -0.294], [0.0, 0.0, -0.294], [-9.318, -1.793, 0.294], [-4.659, -4.483, 0.294], [-3.106, -1.793, 0.294], [-7.765, -4.483, 0.294], [-6.212, -1.793, 0.294], [-4.659, 0.897, 0.294], [-3.106, 3.586, 0.294], [-1.553, 0.897, 0.294], [-9.318, -1.793, 2.193], [-4.659, -4.483, 2.193], [-3.106, -1.793, 2.193], [-7.765, -4.483, 2.193], [-6.212, -1.793, 2.193], [-4.659, 0.897, 2.193], [-3.106, 3.586, 2.193], [-1.553, 0.897, 2.193], [-7.765, -2.69, 2.781], [-6.212, 0.0, 2.781], [-4.659, 2.69, 2.781], [-6.212, -5.38, 2.781], [-4.659, -2.69, 2.781], [-3.106, 0.0, 2.781], [-9.318, -5.38, 2.781], [0.0, 0.0, 2.781], [-7.767, -2.692, 4.679], [-6.212, -0.004, 4.681], [-4.658, 2.686, 4.681], [-6.212, -5.381, 4.678], [-4.66, -2.692, 4.678], [-3.108, -0.003, 4.678], [-9.321, -5.382, 4.679], [0.001, -0.002, 4.678], [-9.319, -1.793, 5.278], [-4.659, -4.484, 5.276], [-3.107, -1.797, 5.272], [-7.767, -4.488, 5.272], [-6.214, -1.799, 5.276], [-4.661, 0.892, 5.28], [-3.108, 3.586, 5.28], [-1.554, 0.892, 5.27], [-1.554, 0.889, 7.164], [-3.106, -1.798, 7.166], [-7.768, -4.492, 7.167], [-4.658, -4.483, 7.172], [-6.216, -1.806, 7.174], [-4.662, 0.887, 7.181], [-9.318, -1.789, 7.176], [-3.108, 3.586, 7.181], [-1.554, 2.677, 7.761], [-4.663, 2.685, 7.768], [-7.773, -2.704, 7.766], [-6.22, -0.015, 7.77], [-3.101, -0.009, 7.766], [-4.655, -2.69, 7.775], [-7.763, -8.062, 7.774], [-6.209, -5.371, 7.776], [-1.56, 2.659, 9.654], [-4.669, 2.685, 9.665], [-7.79, -2.726, 9.659], [-6.236, -0.036, 9.665], [-3.095, -0.017, 9.663], [-4.646, -2.681, 9.677], [-7.758, -8.04, 9.674], [-6.202, -5.348, 9.677], [-3.101, 3.595, 10.201], [-4.67, 0.868, 10.201], [-6.238, -1.843, 10.246], [-9.297, -1.761, 10.249], [-7.792, -4.518, 10.265], [-4.636, -4.463, 10.275], [-1.563, 0.881, 10.278], [-3.095, -1.791, 10.283], [-4.706, 0.781, 11.771], [-3.034, 3.648, 11.77], [-6.36, -2.058, 11.835], [-9.13, -1.576, 11.837], [-7.905, -4.69, 11.88], [-4.492, -4.302, 11.888], [-1.609, 0.826, 11.91], [-3.039, -1.73, 11.915], [-6.195, -4.514, 13.439], [-8.413, -3.006, 13.451], [-7.06, -0.617, 13.451], [-7.574, -6.882, 13.471], [-4.812, -2.142, 13.466], [-2.027, 2.664, 13.473], [-5.688, 1.779, 13.478], [-3.422, 0.253, 13.484], [-1.194, -1.198, 13.492], [-10.229, -3.439, 14.862], [-8.854, -1.044, 14.865], [-5.254, -0.193, 14.865], [-3.858, 2.219, 14.864], [-6.63, -2.591, 14.871], [-7.997, -4.968, 14.89], [-4.383, -4.048, 14.883], [-1.617, 0.724, 14.907], [-3.002, -1.665, 14.904], [-3.434, 0.274, 16.382], [-1.182, -1.218, 16.388], [-2.048, 2.668, 16.378], [-4.815, -2.118, 16.384], [-5.672, 1.769, 16.382], [-6.19, -4.508, 16.381], [-7.053, -0.622, 16.382], [-7.565, -6.897, 16.388], [-8.431, -3.011, 16.381], [-3.862, 2.216, 17.832], [-1.616, 0.726, 17.826], [-10.242, -3.46, 17.834], [-5.245, -0.176, 17.834], [-2.996, -1.67, 17.826], [-6.624, -2.564, 17.834], [-4.375, -4.062, 17.83], [-8.001, -4.951, 17.831], [-8.861, -1.07, 17.834], [-3.43, 0.274, 19.28], [-1.186, -1.219, 19.286], [-2.047, 2.666, 19.282], [-4.809, -2.117, 19.284], [-5.674, 1.769, 19.29], [-6.187, -4.507, 19.286], [-7.053, -0.622, 19.296], [-7.567, -6.896, 19.287], [-8.431, -3.013, 19.292], [-3.862, 2.21, 20.783], [-1.618, 0.732, 20.776], [-10.246, -3.467, 20.784], [-5.24, -0.176, 20.788], [-3.002, -1.663, 20.779], [-6.617, -2.559, 20.789], [-4.38, -4.059, 20.786], [-7.998, -4.944, 20.782], [-8.866, -1.074, 20.787]]}}], "notes_on_the_results": {"notes": ["the search could add or remove atoms at the chemical potentials given, as if from a reservoir, and the interface energy includes what that gained; had the two crystals been their only source, with pure elements left over, the same cells would give 1.19 J/m², or less if those elements reacted in turn"]}, "run_times": ["structure search with the learned potential PET-MAD, 7 runs (113 to 261 atoms): 667 to 1,835 s each on 16 vCPUs (AMD EPYC, Intel Xeon).", "r²SCAN relaxation in our DFT code, 3 runs (205 to 261 atoms): 544 to 1,058 s each on 16 vCPUs (Intel Xeon).", "r²SCAN single point in our DFT code (261 atoms): 2,040 s on 16 vCPUs (Intel Xeon).", "r²SCAN single point in our DFT code, 2 runs (205 to 233 atoms): 314 to 580 s each on 16 vCPUs (Intel Xeon)."]}